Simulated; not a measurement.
{"formula": "Ca3Ni4Al7", "space_group": "C2/m", "property": "electric field gradients and quadrupole couplings", "method": {"name": "r²SCAN", "program": "our DFT code", "known_error": "In our tests on 74 crystals, 83 quadrupole couplings of various elements lay typically 10% from the measured ones, and within 25% four times in five, though small ones can be far off."}, "notes": ["The gradients are for atoms at rest. Vzz is the tensor's principal value of largest size. A coupling is the size of eQVzz/h, for the isotope's tabulated quadrupole moment Q (Stone, IAEA, INDC(NDS)-0833, 2021). A site's number counts its element's sites in the structure's order."], "caution": "Some of these results are doubtful; see the notes after them.", "structure": {"cell": {"a": 15.016, "b": 4.144, "c": 9.344, "beta": 124.57}, "sites": [["Ca", "2a", 0, 0, 0], ["Ca", "4i", 0.3062, 0, 0.3021], ["Ni", "4i", 0.1099, 0, 0.8256], ["Ni", "4i", 0.3339, 0, 0.7083], ["Al", "2c", 0, 0, 0.5], ["Al", "4i", 0.1546, 0, 0.4173], ["Al", "4i", 0.3145, 0, 0.9808], ["Al", "4i", 0.4956, 0, 0.7121]], "relaxed_in": "r²SCAN", "starting_structure": "a guess, made by putting other elements into a known structure and scaling its cell"}, "values": {"sites": {"Ca1": {"Vzz_1e21_V_per_m2": -1.65, "asymmetry": 0.87, "isotope": "43Ca", "quadrupole_coupling_size_MHz": 1.63, "highest_NQR_line_MHz": 0.321}, "Ca2": {"Vzz_1e21_V_per_m2": 2.4, "asymmetry": 0.36, "isotope": "43Ca", "quadrupole_coupling_size_MHz": 2.37, "highest_NQR_line_MHz": 0.501}, "Ni1": {"Vzz_1e21_V_per_m2": -3.34, "asymmetry": 0.67, "isotope": "61Ni", "quadrupole_coupling_size_MHz": 13.1, "highest_NQR_line_MHz": 7.01}, "Ni2": {"Vzz_1e21_V_per_m2": 1.07, "asymmetry": 0.02, "isotope": "61Ni", "quadrupole_coupling_size_MHz": 4.19, "highest_NQR_line_MHz": 2.1}, "Al1": {"Vzz_1e21_V_per_m2": -2.15, "asymmetry": 0.14, "Vzz_axis": "towards a neighbouring Ni", "isotope": "27Al", "quadrupole_coupling_size_MHz": 7.63, "highest_NQR_line_MHz": 2.28}, "Al2": {"Vzz_1e21_V_per_m2": 2.18, "asymmetry": 0.2, "Vzz_axis": "at 80° to its shortest bond (to Ni)", "isotope": "27Al", "quadrupole_coupling_size_MHz": 7.72, "highest_NQR_line_MHz": 2.3}, "Al3": {"Vzz_1e21_V_per_m2": -0.95, "asymmetry": 0.86, "Vzz_axis": "at 56° to its shortest bond (to Ni)", "isotope": "27Al", "quadrupole_coupling_size_MHz": 3.36, "highest_NQR_line_MHz": 0.908}, "Al4": {"Vzz_1e21_V_per_m2": 2.43, "asymmetry": 0.57, "Vzz_axis": "at 68° to its shortest bond (to Ni)", "isotope": "27Al", "quadrupole_coupling_size_MHz": 8.6, "highest_NQR_line_MHz": 2.44}}}, "ground_state": {"method": "r²SCAN", "program": "our DFT code", "energy_above_hull_meV_per_atom": 113, "magnetic_order": "none"}, "notes_on_the_results": {"notes": ["By Löwdin's projections, Al1's p orbital along the axis of Vzz holds 0.88 electrons, and the two across it 0.74 each on average; Al2's p orbital along the axis of Vzz holds 0.67 electrons, and the two across it 0.82 each on average; Al4's p orbital along the axis of Vzz holds 0.74 electrons, and the two across it 0.82 each on average. These counts move charge from anions to cations, so they compare only between sites with like neighbours, and to about 0.03 electron. In our tests an imbalance of under 0.2 electron followed the gradient poorly.", "The gradient at Ni1 and Ni2 is less sure than the known error says. In our repeats of gradients over 0.3 × 10²¹ V/m² that passed our other checks, our DFT code's and VASP's sizes differed by over a quarter at 17 of 48 sites of Ni and 12 of 44 of Ir, against 4% of all others.", "At Ca1, Ca2, Ni1 and Ni2, a coarser mesh of k-points may change the gradient by up to a quarter, or by 0.04 × 10²¹ V/m² where it is small.", "Where the asymmetry is near 1, Vzz's sign and axis say little."]}, "run_times": {"this_property": ["Our DFT code, r²SCAN single point with electric field gradients, 2 runs (14 atoms): 16 s (400 k-points) and 29 s (800 k-points) on 16 vCPUs (AMD EPYC).", "Our DFT code, r²SCAN single point (14 atoms, 400 k-points): 23 s on 16 vCPUs (AMD EPYC).", "Together these used 18 vCPU-minutes."]}}